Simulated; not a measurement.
{"material": "amorphous SiO₂/largely crystalline HfO₂ with an oxide layer of 75% Ca and 25% Ra", "family": "dipole layers between amorphous silica and largely crystalline hafnia", "design": {"dopant": "Ca", "codopant": "Ra", "share": 25}, "added_cations_1e14_per_cm2": {"Ca": 5.44, "Ra": 1.81}, "method": "Learned potentials made this structure. NEP89 quenched the two films, and PET-MAD relaxed them, and then, with every mass set to 25 u, melted the middle of the stack at 5000 K, held it at 3200 K for 4.5 ps, cooled it to 1400 K in 9 ps and then to 100 K, and relaxed it. r²SCAN at 500 eV (PAW, Γ point, dipole correction) then relaxed it for up to 12 steps, towards 0.12 eV/Å. Atoms tagged 0 stayed where the potentials put them, and those tagged 2 moved as one body. The undoped stacks' and crystalline oxides' values were calculated beforehand in the DFT code, with the same PAW files. A threshold shift is the vacuum step of a blank, which is the same stack with a layer of HfO₂, less this stack's.", "check_against_measurements": "This method missed its check: for six elements, differences between mean shifts were 0.32 V off, where 0.25 was allowed and predicting no change gives 0.44. That supports a large change's direction, and not its size. The other quantities are unchecked. No measured shift was compared for Ca. No measured shift was compared for Ra.", "limits": "There is no silicon channel, gate metal or fixed charge, and the layer was put at the interface by hand. The potentials have no explicit long-range electrostatics. PET-MAD's energies favour large dipoles more than r²SCAN's do, so it probably exaggerates differences between layers. The slab's free faces can set its gap. The melt's height is fixed by an assumed volume for each oxide, which the added thickness mostly repeats.", "note": "This is one small glass. Its step scatters from glass to glass by 0.6 to 1.2 V, depending on the layer, so only the mean of many is a prediction. A state's shares are as the DFT code divides it among the atoms, and another division would give other shares.", "zero_of_the_shifts": "The blank only adds HfO₂ to HfO₂, which should shift nothing, yet its vacuum step lies 0.26 ± 0.05 V from that of the stack with no layer, for an unknown cause. So the zero of these shifts is unsure by about that much, and those from the blank were mostly more negative than the measured ones.", "threshold_shift_of_all_cells_V": {"mean": -1.107, "standard_error": 0.083, "cells": 127, "mean_from_the_stack_with_no_layer": -0.846}, "r2SCAN": {"vacuum_step_hafnia_less_silica_eV": 0.974, "slab_gap_eV": 2.937, "highest_filled_state_shares": {"Si": 0.0, "O": 0.95, "Hf": 0.05, "Ca": 0.0, "Ra": 0.0}, "lowest_empty_state_shares": {"Si": 0.2, "O": 0.74, "Hf": 0.0, "Ca": 0.05, "Ra": 0.01}, "threshold_shift_V": -2.906, "largest_force_left_eV_per_angstrom": 0.07, "dopants": {"Ca": {"effective_coordination_number": 4.34, "oxygen_bond_angstrom": 2.295, "share_of_its_oxygens_on_Si": 0.39, "share_of_its_oxygens_on_Hf": 0.7}, "Ra": {"effective_coordination_number": 5.17, "oxygen_bond_angstrom": 2.761, "share_of_its_oxygens_on_Si": 0.2, "share_of_its_oxygens_on_Hf": 0.9}}, "Si_O_Si_bridges": 44, "oxygens_on_one_Si": 8, "O_O_bonds": 0}, "structure_from_the_learned_potentials": {"cell_angstrom": [10.5, 10.5, 29.0], "elements": "Si O O O O Si Si O O O Si O Si O O Si Si O Si Si O O O O O O O Si O O Si O O O O O O O Si O Si Si O O Si O Si O O O O Si O O O O Si O O O Si O O Si O O Si O O Si Si Si O Hf Hf O O O O O O O O Hf O Hf O O O O O Hf O Hf O Hf O O O O O Hf Hf O O Hf Hf O O O O O Hf Hf O O O O Hf Hf O O O O Hf Hf O O O O Hf Hf O O Hf Hf O Hf Hf O O O Hf O Ca Ca O O O O Ca O Ca O Ra O Ra Ca O Ca", "tags": "0000010110110111001010101011001011000011011001010110110111100001101001002212221211111122212121211221211122121112221111221221121112222221122122111111111111111111", "positions_angstrom": [[2.89, 8.423, 5.803], [7.888, 6.806, 6.151], [8.286, 2.009, 7.129], [9.665, 8.575, 5.655], [4.387, 8.602, 5.228], [8.123, 1.503, 13.36], [6.776, 9.222, 8.684], [4.262, 3.481, 9.841], [0.504, 4.569, 12.525], [8.072, 8.752, 7.82], [10.24, 3.557, 13.575], [0.098, 5.97, 10.353], [1.938, 3.24, 6.87], [7.299, 10.494, 9.532], [6.924, 4.853, 14.424], [9.294, 5.139, 9.865], [1.843, 8.073, 8.344], [3.144, 2.26, 6.39], [8.073, 6.938, 11.926], [1.388, 6.0, 6.345], [6.148, 2.011, 10.605], [4.971, 0.527, 5.638], [1.768, 9.607, 12.088], [1.742, 9.541, 5.446], [9.726, 3.542, 9.904], [8.966, 5.626, 8.339], [8.113, 5.548, 10.96], [8.37, 5.525, 14.746], [0.643, 9.047, 7.803], [0.4, 2.81, 6.566], [0.104, 2.15, 10.089], [2.182, 4.626, 6.107], [1.931, 8.277, 9.916], [6.101, 10.094, 15.118], [7.006, 9.18, 5.393], [5.868, 2.868, 6.082], [1.496, 6.551, 7.876], [10.315, 5.756, 6.047], [2.403, 8.282, 11.518], [6.096, 8.17, 9.73], [8.16, 8.385, 6.226], [6.765, 0.528, 10.976], [6.614, 1.933, 13.69], [10.125, 0.452, 6.175], [8.85, 5.644, 6.716], [1.725, 2.476, 10.56], [0.329, 9.528, 6.265], [1.688, 6.977, 12.21], [4.987, 1.571, 8.141], [8.318, 6.335, 16.124], [4.004, 8.011, 11.515], [9.874, 1.693, 7.147], [7.972, 0.588, 11.996], [5.652, 9.983, 11.549], [2.157, 7.042, 5.368], [6.454, 7.392, 12.207], [5.548, 8.372, 11.251], [2.467, 4.988, 10.748], [8.825, 8.137, 11.25], [5.635, 9.435, 7.558], [4.702, 1.822, 6.549], [6.578, 3.609, 8.444], [3.113, 8.473, 7.42], [1.168, 5.614, 11.513], [10.34, 1.131, 11.245], [1.97, 3.516, 8.455], [2.651, 3.638, 9.899], [10.328, 1.296, 8.632], [8.047, 4.34, 6.252], [5.513, 2.652, 9.237], [7.188, 3.207, 6.974], [5.518, 9.542, 5.944], [3.5, 2.164, 21.945], [10.499, 0.694, 23.338], [7.718, 0.032, 16.28], [6.995, 2.164, 21.949], [5.245, 4.651, 23.715], [5.25, 7.092, 23.766], [4.988, 5.98, 19.484], [5.251, 9.901, 23.711], [2.988, 0.41, 14.649], [3.937, 3.756, 17.95], [8.67, 8.785, 19.793], [3.649, 9.898, 19.611], [0.261, 8.646, 17.712], [0.136, 4.722, 19.661], [10.496, 4.692, 21.758], [10.494, 7.415, 21.952], [0.005, 9.943, 21.754], [5.015, 2.244, 16.239], [1.752, 9.898, 23.709], [5.428, 7.516, 18.235], [3.497, 4.692, 21.759], [3.306, 4.81, 19.574], [10.498, 2.166, 21.952], [6.773, 4.84, 19.682], [7.311, 6.504, 18.707], [3.498, 7.413, 21.955], [8.746, 4.651, 23.713], [8.69, 3.892, 20.074], [7.002, 7.411, 21.946], [4.989, 2.075, 18.368], [8.794, 7.687, 17.845], [2.288, 5.658, 17.859], [1.752, 1.84, 23.761], [3.5, 0.694, 23.336], [4.794, 1.174, 14.639], [8.744, 7.096, 23.772], [10.146, 6.372, 18.642], [0.781, 2.492, 14.111], [5.293, 0.718, 19.898], [3.504, 9.938, 21.754], [6.998, 5.945, 23.342], [8.746, 3.281, 22.24], [3.3, 0.896, 18.337], [8.56, 6.61, 13.462], [5.367, 8.73, 20.065], [1.814, 8.976, 20.072], [6.997, 0.696, 23.34], [8.747, 8.531, 22.237], [6.863, 1.067, 17.897], [1.745, 4.648, 23.714], [8.752, 9.904, 23.705], [10.299, 3.434, 18.12], [8.589, 2.378, 18.41], [1.747, 8.529, 22.237], [8.784, 0.687, 14.56], [6.899, 8.997, 17.835], [1.763, 3.498, 20.087], [5.246, 1.844, 23.768], [5.247, 3.284, 22.24], [5.251, 8.529, 22.238], [1.742, 7.09, 23.767], [6.998, 9.941, 21.757], [10.493, 5.944, 23.343], [7.054, 10.185, 19.626], [8.575, 1.074, 19.888], [1.748, 3.282, 22.238], [3.495, 5.943, 23.345], [8.656, 8.836, 16.045], [8.746, 1.844, 23.767], [6.999, 4.689, 21.758], [1.612, 7.391, 18.64], [5.362, 6.791, 16.427], [10.426, 10.254, 19.489], [10.223, 9.589, 10.544], [6.933, 3.633, 18.066], [1.75, 6.135, 20.216], [9.384, 0.943, 17.203], [5.212, 3.463, 20.112], [5.711, 4.554, 16.355], [9.672, 4.531, 14.758], [2.177, 1.369, 12.716], [4.1, 2.535, 13.262], [0.634, 9.786, 15.287], [8.908, 2.88, 12.918], [1.8, 3.306, 16.502], [6.649, 7.849, 14.984], [3.504, 8.352, 18.21], [5.857, 3.701, 12.676]]}, "structure_after_r2SCAN": {"cell_angstrom": [10.5, 10.5, 29.0], "elements": "Si O O O O Si Si O O O Si O Si O O Si Si O Si Si O O O O O O O Si O O Si O O O O O O O Si O Si Si O O Si O Si O O O O Si O O O O Si O O O Si O O Si O O Si O O Si Si Si O Hf Hf O O O O O O O O Hf O Hf O O O O O Hf O Hf O Hf O O O O O Hf Hf O O Hf Hf O O O O O Hf Hf O O O O Hf Hf O O O O Hf Hf O O O O Hf Hf O O Hf Hf O Hf Hf O O O Hf O Ca Ca O O O O Ca O Ca O Ra O Ra Ca O Ca", "tags": "0000010110110111001010101011001011000011011001010110110111100001101001002212221211111122212121211221211122121112221111221221121112222221122122111111111111111111", "positions_angstrom": [[2.89, 8.423, 5.803], [7.888, 6.806, 6.151], [8.286, 2.009, 7.129], [9.665, 8.575, 5.655], [4.387, 8.602, 5.228], [8.018, 1.543, 13.3], [6.776, 9.222, 8.684], [4.247, 3.488, 9.818], [0.409, 4.568, 12.522], [8.072, 8.752, 7.82], [10.118, 3.557, 13.572], [0.075, 5.976, 10.353], [1.938, 3.24, 6.87], [7.272, 10.504, 9.512], [6.758, 4.876, 14.343], [9.281, 5.134, 9.865], [1.843, 8.073, 8.344], [3.144, 2.26, 6.39], [8.001, 6.901, 11.884], [1.388, 6.0, 6.345], [6.131, 2.002, 10.586], [4.971, 0.527, 5.638], [1.693, 9.569, 12.07], [1.742, 9.541, 5.446], [9.72, 3.542, 9.869], [8.966, 5.626, 8.339], [8.062, 5.523, 10.903], [8.208, 5.521, 14.701], [0.643, 9.047, 7.803], [0.4, 2.81, 6.566], [0.077, 2.144, 10.083], [2.182, 4.626, 6.107], [1.914, 8.256, 9.908], [5.978, 10.165, 15.005], [7.006, 9.18, 5.393], [5.868, 2.868, 6.082], [1.496, 6.551, 7.876], [10.315, 5.756, 6.047], [2.364, 8.258, 11.518], [6.072, 8.146, 9.683], [8.16, 8.385, 6.226], [6.737, 0.519, 10.967], [6.488, 1.948, 13.527], [10.125, 0.452, 6.175], [8.85, 5.644, 6.716], [1.707, 2.426, 10.526], [0.329, 9.528, 6.265], [1.683, 6.94, 12.204], [4.987, 1.571, 8.141], [8.126, 6.381, 16.038], [3.964, 8.0, 11.473], [9.874, 1.693, 7.147], [7.949, 0.544, 11.976], [5.613, 9.962, 11.479], [2.157, 7.042, 5.368], [6.381, 7.342, 12.14], [5.508, 8.351, 11.201], [2.416, 4.941, 10.771], [8.728, 8.11, 11.198], [5.635, 9.435, 7.558], [4.702, 1.822, 6.549], [6.578, 3.609, 8.444], [3.113, 8.473, 7.42], [1.118, 5.588, 11.531], [10.292, 1.141, 11.238], [1.97, 3.516, 8.455], [2.632, 3.608, 9.914], [10.328, 1.296, 8.632], [8.047, 4.34, 6.252], [5.506, 2.657, 9.237], [7.188, 3.207, 6.974], [5.518, 9.542, 5.944], [3.293, 2.297, 21.823], [10.292, 0.827, 23.216], [7.557, 0.102, 16.223], [6.788, 2.297, 21.827], [5.038, 4.784, 23.592], [5.044, 7.226, 23.643], [4.794, 6.093, 19.357], [5.044, 10.034, 23.589], [2.883, 0.439, 14.597], [3.806, 3.888, 17.815], [8.458, 8.903, 19.679], [3.437, 10.03, 19.49], [0.057, 8.747, 17.658], [-0.062, 4.818, 19.538], [10.29, 4.825, 21.635], [10.287, 7.548, 21.83], [-0.202, 10.076, 21.631], [4.851, 2.339, 16.102], [1.545, 10.031, 23.586], [5.231, 7.639, 18.14], [3.29, 4.826, 21.637], [3.108, 4.926, 19.444], [10.29, 2.3, 21.829], [6.572, 4.96, 19.571], [7.114, 6.627, 18.613], [3.291, 7.546, 21.833], [8.538, 4.784, 23.591], [8.476, 3.999, 19.956], [6.795, 7.544, 21.824], [4.836, 2.207, 18.261], [8.621, 7.791, 17.778], [2.095, 5.754, 17.757], [1.545, 1.973, 23.639], [3.293, 0.827, 23.214], [4.664, 1.214, 14.544], [8.537, 7.229, 23.65], [9.952, 6.47, 18.544], [0.652, 2.489, 14.102], [5.088, 0.844, 19.775], [3.297, 10.071, 21.632], [6.791, 6.078, 23.22], [8.539, 3.414, 22.118], [3.094, 1.055, 18.215], [8.485, 6.56, 13.393], [5.159, 8.862, 19.941], [1.62, 9.102, 19.953], [6.79, 0.829, 23.218], [8.54, 8.664, 22.115], [6.679, 1.178, 17.786], [1.538, 4.781, 23.591], [8.545, 10.037, 23.583], [10.07, 3.534, 18.024], [8.388, 2.489, 18.322], [1.54, 8.662, 22.115], [8.65, 0.779, 14.535], [6.698, 9.12, 17.726], [1.577, 3.603, 19.937], [5.038, 1.978, 23.645], [5.04, 3.417, 22.118], [5.044, 8.662, 22.116], [1.534, 7.223, 23.645], [6.791, 10.074, 21.634], [10.286, 6.077, 23.221], [6.846, 10.305, 19.53], [8.36, 1.19, 19.803], [1.542, 3.415, 22.115], [3.288, 6.076, 23.222], [8.473, 8.896, 15.963], [8.539, 1.977, 23.645], [6.792, 4.822, 21.636], [1.423, 7.481, 18.541], [5.179, 6.912, 16.326], [10.216, 10.358, 19.384], [10.186, 9.572, 10.68], [6.721, 3.742, 17.95], [1.559, 6.251, 20.115], [9.226, 0.996, 17.166], [5.016, 3.582, 19.99], [5.449, 4.677, 16.278], [9.494, 4.507, 14.737], [2.041, 1.36, 12.725], [3.981, 2.498, 13.067], [0.475, 9.944, 15.349], [8.816, 2.899, 12.828], [1.662, 3.055, 16.608], [6.539, 7.91, 14.934], [3.315, 8.481, 18.1], [5.702, 3.747, 12.631]]}, "run_times": ["melt and quench of 2 cells with the learned potential PET-MAD, 64 runs (160 atoms): 3,443 to 6,582 s each on 4 vCPUs (AMD EPYC, Intel Xeon).", "r²SCAN relaxation, 127 runs (160 atoms): 231 to 2,718 s each on 16 vCPUs (AMD EPYC, Intel Xeon).", "HSE06 single point, 4 runs (160 atoms): 812 to 946 s each on 16 vCPUs (Intel Xeon)."]}